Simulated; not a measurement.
{"formula": "NaRhGeO4", "space_group": "Imma", "property": "effective masses", "method": {"name": "r²SCAN without spin–orbit coupling or phonons, as the bare bands' conductivity masses, averaged over each edge's carriers at 300 K", "program": "The DFT code and BoltzTraP2 26.3.1"}, "notes": ["A carrier's mass is the harmonic mean over directions.", "The distance to the next band is the least at one k-point, among the states within 0.1 eV of the edge.", "Values are capped at 50 mₑ. A heavier mass is only rough, and the interpolation's noise can make it far too light.", "Coordinates of k are in the reciprocal axes of the conventional cell.", "The remaining notes are on the crystal's structure and ground state.", "In our tests on compounds of Rh, Ir, Pd, Pt or Au with oxygen or a halogen, the gap in r²SCAN was typically 30 to 50% narrower than HSE06's, which may itself be too wide."], "caution": "Some of these results are doubtful; see the notes after them.", "values": {"electron_mass_mₑ": 0.87, "electron_masses_by_direction_mₑ": {"along c": 0.67, "along a": 0.97, "along b": 1.1}, "electron_density_of_states_mass_mₑ": 0.84, "effective_density_of_conduction_states_at_300_K_per_cm3": 1.9e+19, "conduction_bottom_at": "zone-boundary point k = (0, 0, 1)", "distance_to_the_next_conduction_band_eV": 0.51, "hole_mass_mₑ": 3.7, "hole_masses_by_direction_mₑ": {"along b": 1.9, "along a": 4.0, "along c": "over 50"}, "hole_density_of_states_mass_mₑ": 13, "effective_density_of_valence_states_at_300_K_per_cm3": 1.2e+21, "valence_top_at": "near k = (0.57, 0.39, 0.03)", "distance_to_the_next_valence_band_eV": 0.0}, "structure": {"cell": {"a": 5.838, "b": 6.327, "c": 8.532}, "sites": [["Na", "4e", 0, 0.25, 0.6368], ["Rh", "4a", 0, 0, 0], ["Ge", "4c", 0.25, 0.25, 0.25], ["O", "8h", 0, 0.0482, 0.2401], ["O", "8i", 0.222, 0.25, 0.03]], "relaxed_in": "r²SCAN", "starting_structure": "a calculated one from the Alexandria database"}, "ground_state": {"method": "r²SCAN", "program": "dft", "energy_above_hull_meV_per_atom": 0, "magnetic_order": "none"}, "notes_on_the_results": {"notes": ["Holes, whose edge lies at a point near k = (0.57, 0.39, 0.03): 1.85 mₑ along b, 4.03 along a and 59 along c, with a harmonic mean of 3.73. Their density-of-states mass, with all bands and valleys, is 12.9 mₑ. At the edge's own wavevector, the next band lies 0.18 eV lower. Among the states within 0.1 eV of the edge, that vertical distance falls to zero.", "The gap of these bands, 1.92 eV, is well under HSE06's with spin–orbit coupling, 3.44, but HSE06 can overstate the gaps of such compounds, so either may be the nearer."], "on_the_method": {"known_error": "We have no test on bands as narrow as its holes', whose masses depend strongly on the functional, and whose real carriers often hop as small polarons."}}, "run_times": {"this_property": ["r²SCAN single point with band energies, 2 runs (14 atoms, 4×4×4 k-mesh): 12 s (bands at 1 k-point) and 13 s (bands at 64 k-points) on 4 vCPUs (Intel Xeon).", "r²SCAN single point with band energies, 5 runs (14 atoms, 4×4×4 k-mesh): from 6 s (bands at 219 k-points) to 35 s (bands at 276 k-points) on 16 vCPUs (Intel Xeon), summing to 78 s.", "BoltzTraP2, band interpolation and Boltzmann transport (14 atoms, 6 bands, 774 irreducible k-points): 34 s on 4 vCPUs (Intel Xeon).", "Together these used 25 vCPU-minutes."]}}